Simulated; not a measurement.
{"formula": "SrSi7P10", "space_group": "P1", "property": "surface energy and band edges", "of": {"face": "(0 1 2)", "terminations": ["2 Si (out of 7 Si), with SrP5 (out of SrP10) at 0.70 Å and 7 Si at 2.94 Å beneath it as cut", "5 P (out of SrP10), with 5 Si (out of 7 Si) at 0.85 Å and SrP10 at 3.03 Å beneath it as cut"]}, "method": {"name": "r²SCAN on a slab", "program": "dft"}, "notes": ["The cut isn't flat, but goes round some atoms.", "The cut breaks 7.3 Sr–P (3.36 to 3.77 Å) and 4.9 Si–P (2.19 to 2.30 Å) bonds per nm², for the two new faces together.", "The slab's two sides differ, so its energy and stress are their means, and any pair of numbers is in the order of the terminations.", "The slab is bare and stoichiometric. A learned potential (PET-OMat) chose its cut."], "caution": "Some of these results are doubtful; see the notes after them.", "structure": {"cell": {"a": 6.185, "b": 8.095, "c": 8.193, "alpha": 106.77, "beta": 99.14, "gamma": 105.19}, "sites": [["Sr", "1a", -0.0001, 0.0031, 0.0009], ["Si", "1a", 0.0431, 0.8233, 0.4481], ["Si", "1a", 0.2342, 0.5837, 0.0865], ["Si", "1a", 0.4197, 0.2963, 0.7406], ["Si", "1a", 0.4875, 0.6384, 0.5226], ["Si", "1a", 0.5702, 0.0096, 0.363], ["Si", "1a", 0.6662, 0.3803, 0.1713], ["Si", "1a", 0.9501, 0.4617, 0.6196], ["P", "1a", 0.1027, 0.3513, 0.8182], ["P", "1a", 0.2136, 0.7252, 0.6468], ["P", "1a", 0.28, 0.092, 0.4569], ["P", "1a", 0.3508, 0.4269, 0.2509], ["P", "1a", 0.443, 0.8462, 0.081], ["P", "1a", 0.5452, 0.1608, 0.9139], ["P", "1a", 0.6722, 0.5546, 0.7285], ["P", "1a", 0.7579, 0.9046, 0.5586], ["P", "1a", 0.8392, 0.2518, 0.3473], ["P", "1a", 0.9161, 0.6389, 0.1644]], "relaxed_in": "r²SCAN", "starting_structure": "a calculated one from the Open Quantum Materials Database", "slab": {"atoms": 108, "thickness_A": 17.8, "surface_cell": {"a": 6.18, "b": 20.15, "gamma": 98.4}}}, "values": {"mean_surface_energy_J_per_m2": null, "ionisation_energy_eV": null, "electron_affinity_eV": null}, "ground_state": {"method": "r²SCAN", "program": "dft", "energy_above_hull_meV_per_atom": 0, "magnetic_order": "none"}, "notes_on_the_results": {"notes": ["As cut, the slab has an electric field inside, from a polar cut or from charge that passes between its sides, and it wasn't relaxed. Another termination of this face needn't have one. Such a field tilts a slab's levels, and makes its energy depend on its thickness. So its figures are unreliable, and none is given as a value.", "The remaining notes are on the crystal's structure and ground state.", "At its size, the gap in r²SCAN is typically 20 to 40% too narrow, by our tests, and can be under half the real one."], "on_the_method": {"known_error": "None applies, since it gives no value."}}, "run_times": {"this_property": ["The learned potential PET-OMat, first guess at the structure, which DFT may not use (18 atoms): 8 s on 4 vCPUs (Intel Xeon).", "The learned potential PET-OMat, screening and relaxations of candidate slabs, 5 runs (at most 128 atoms): from 73 s (1 face) to 13 min (20 faces) on 16 vCPUs, summing to 19 min.", "r²SCAN single point, 32 runs: from 9 s (18 atoms, 54 k-points) to 6.2 min (108 atoms, 27 k-points, cell with vacuum) on 16 vCPUs (AMD EPYC), summing to 66 min.", "r²SCAN single point (18 atoms, 36 k-points): 25 s on 4 vCPUs (AMD EPYC).", "r²SCAN relaxation in a fixed cell, 3 runs (cell with vacuum): from 47 s (72 atoms, 4 k-points, 9 steps) to 3.9 min (108 atoms, 15 k-points, 8 steps) on 16 vCPUs (AMD EPYC), summing to 6.8 min.", "HSE06 single point with band energies (18 atoms, 45 k-points, bands at 5 k-points): 31 s on 32 vCPUs (AMD EPYC).", "r²SCAN single point with band energies (18 atoms, 45 k-points, bands at 1 k-point): 8 s on 16 vCPUs (AMD EPYC).", "r²SCAN single point with band energies (18 atoms, 36 k-points, bands at 1 k-point): 25 s on 4 vCPUs (AMD EPYC).", "HSE06 single point (72 atoms, 6 k-points, cell with vacuum): 47 min on 16 vCPUs (AMD EPYC).", "Together these used 37 vCPU-hours.", "These runs were for 8 cuts of its faces together."]}}